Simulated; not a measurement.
{"formula": "Mg2SiO4", "space_group": "Pnma", "property": "relaxed structure and ground state", "method": {"name": "PBEsol", "program": "dft", "in_general": "The crystal is relaxed with density functional theory in a plane-wave PAW code, using PBEsol, a GGA functional, with spin. DFT starts from a learned potential's guess (PET-MAD or PET-OMat) where that lies near the starting structure, and from the starting structure too where the guess goes far. A few collinear magnetic orders are tried wherever a moment survives, and the relaxation keeps the starting symmetry unless such an order lowers it. All this is at 0 K, for perfectly ordered crystals, without zero-point energy, spin–orbit coupling, a Hubbard U or long-range dispersion forces."}, "values": {"volume_Å3_per_atom": 10.39, "density_g_per_cm3": 3.21, "formation_energy_eV_per_atom": -2.887, "band_gap_eV": 4.71, "least_direct_gap_eV": 4.71, "magnetic_order": "none"}, "structure": {"cell": {"a": 10.206, "b": 5.987, "c": 4.763}, "sites": [["Mg", "4a", 0, 0, 0], ["Mg", "4c", 0.2232, 0.25, 0.4917], ["Si", "4c", 0.4063, 0.25, 0.9266], ["O", "4c", 0.0539, 0.25, 0.7222], ["O", "4c", 0.4083, 0.25, 0.2677], ["O", "8d", 0.1633, 0.5323, 0.2762]], "relaxed_in": "PBEsol", "starting_structure": "a measured one from the Crystallography Open Database", "before_relaxation": {"space_group": "Pnma", "cell": {"a": 10.201, "b": 5.983, "c": 4.755}, "sites": [["Mg", "4a", 0, 0, 0], ["Mg", "4c", 0.2227, 0.25, 0.4915], ["Si", "4c", 0.406, 0.25, 0.9264], ["O", "4c", 0.0531, 0.25, 0.7211], ["O", "4c", 0.4084, 0.25, 0.2653], ["O", "8d", 0.1627, 0.5332, 0.2778]]}}, "measured": ["Measured at an unlisted temperature: a = 10.201 Å, b = 5.983 Å and c = 4.755 Å (Yamazaki and Toraya, Journal of Applied Crystallography, 1999; COD 9014297). The relaxed volume is 0.3% larger. In the measured cell, the relaxed fractional coordinates put every atom within 0.02 Å of its measured place."], "notes_on_the_results": {"notes": ["Relaxed Mg₂SiO₄: space group Pnma, 28 atoms in the primitive cell, 10.39 Å³ per atom, 3.21 g/cm³", "Neighbours: Mg1 has 6 O (2 at 2.07, 2 at 2.08 and 2 at 2.13 Å) [MgO₆ octahedron, angles 75 to 105°]. Mg2 has 6 O at 2.05 to 2.21 Å [MgO₆ octahedron, angles 72 to 109°]. Si has 4 O (1 at 1.62, 2 at 1.65 and 1 at 1.66 Å) [SiO₄ tetrahedron, angles 102 to 116°]. O1 has 1 Si at 1.66 Å and 3 Mg (1 at 2.05 and 2 at 2.07 Å). O2 has 1 Si at 1.62 Å and 3 Mg (2 at 2.08 and 1 at 2.17 Å). O3 has 1 Si at 1.65 Å and 3 Mg (1 at 2.07, 1 at 2.13 and 1 at 2.21 Å). The shortest Mg–Si distance is 2.70 Å, Mg–Mg 2.99 Å and Si–Si 3.62 Å.", "Formation energy: −2.887 eV per atom, from hcp Mg (space group P6_3/mmc), Si (space group Fd-3m) and O₂ molecules.", "Magnetism: no moments survive from a start with parallel spins.", "Band gap (PBEsol): 4.71 eV, direct, at Γ."]}, "run_times": {"this_calculation": ["PBEsol single point, 2 runs (28 atoms): 19 s (140 k-points) and 30 s (36 k-points, spin-polarised) on 4 vCPUs (Intel Xeon).", "PBEsol relaxation (28 atoms, 36 k-points, 6 steps): 50 s on 4 vCPUs (Intel Xeon).", "PBEsol single point with band energies (28 atoms, 36 k-points, bands at 72 k-points): 8 s on 16 vCPUs (AMD EPYC).", "PBEsol single point with band energies (28 atoms, 36 k-points, bands at 4 k-points): 9 s on 4 vCPUs (Intel Xeon).", "Together these used 9.3 vCPU-minutes."]}}